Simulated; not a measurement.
{"formula": "BaLaAu2", "space_group": "P4/mmm", "property": "plasma frequency and Fermi velocity", "method": {"name": "r²SCAN", "program": "The DFT code and BoltzTraP2 26.3.1", "known_error": "In our tests on 28 metals, its plasma frequencies missed the measured ones by 13% in the median and were mostly too high, most of all in the magnets Fe and FeSn, at 1.7 and 2.6 times the measured."}, "notes": ["BoltzTraP2 interpolated the bands from 405 irreducible k-points. The sums over the Fermi surface are at 300 K, without spin–orbit coupling. The plasma frequency is Drude's, unscreened. All electrons are taken to have one mean free path λ, which isn't calculated. Correlations that make electrons heavier are left out."], "values": {"plasma_frequency_eV": 4.45, "rms_fermi_velocity_1e5_m_per_s": 4.85, "resistivity_times_mean_free_path_1e-16_ohm_m2": 12.9, "lowest_plasma_frequency_eV": 4.23, "highest_plasma_frequency_eV": 4.56, "resistivity_times_mean_free_path_along_best_axis_1e-16_ohm_m2": 12.4, "resistivity_times_mean_free_path_along_worst_axis_1e-16_ohm_m2": 14.1}, "structure": {"cell": {"a": 3.875, "c": 7.827}, "sites": [["Ba", "1a", 0, 0, 0], ["La", "1b", 0, 0, 0.5], ["Au", "2h", 0.5, 0.5, 0.2936]], "relaxed_in": "r²SCAN", "starting_structure": "a calculated one from the Alexandria database"}, "ground_state": {"method": "r²SCAN", "program": "dft", "energy_above_hull_meV_per_atom": 33, "magnetic_order": "none"}, "notes_on_the_results": {"notes": ["The plasma frequency is 4.56 eV in the ab plane and 4.23 along c, with a root mean square of 4.45. On their own k-mesh, these sums have 0.95 states per eV and atom at the Fermi level.", "The resistivity times λ is 12.4 × 10⁻¹⁶ Ω m² in the ab plane and 14.1 along c, with a harmonic mean of 12.9.", "The remaining notes are on the crystal's structure and ground state.", "Another structure of this formula, one from OQMD in space group Pmn2_1, lies 10 meV per atom below the crystal."]}, "run_times": {"this_property": ["r²SCAN single point with band energies, 5 runs (4 atoms, 384 k-points): from 14 s (bands at 72 k-points) to 33 s (bands at 405 k-points) on 4 vCPUs (Intel Xeon), summing to 1.9 min.", "BoltzTraP2, band interpolation and Boltzmann transport, 3 runs (4 atoms, 4 bands): from 7 s (72 irreducible k-points) to 8 s (405 irreducible k-points) on 4 vCPUs (AMD EPYC), summing to 22 s.", "Together these used 9.1 vCPU-minutes."]}}